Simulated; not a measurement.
{"material": "amorphous Ge₃₂Sb₂₇Te₄₁", "nominal_atomic_percent": {"Ge": 32.0, "Sb": 27.0, "Te": 41.0}, "how_its_cells_were_made": "A learned potential (a NEP) cooled 6 melts of about 100 atoms (starting temperature 1200 K) at 0.7 K/ps, under 0.3 GPa, and another, PET-MAD, annealed them. VASP, in r²SCAN+rVV10 without spin, then relaxed each glass's atoms and volume at 0 K. The melts were cooled under a load, which was chosen to bring six trial glasses near their measured densities. So fast a quench leaves more disorder than a real glass has, and the composition may really crystallise or unmix.", "cell": "Number 2 of 6. One cell's values scatter about the glass's.", "atoms_in_the_cell": {"Ge": 33, "Sb": 28, "Te": 42}, "structure": {"method": "A learned potential's quench, last relaxed in r²SCAN+rVV10 by our DFT code.", "cubic_cell_side_angstrom": 14.844, "positions_angstrom": {"Ge": [[3.3, 12.35, 3.69], [5.22, 13.73, 12.67], [5.1, 7.93, 1.16], [5.85, 0.05, 9.1], [5.16, 7.82, 13.56], [12.44, 12.68, 2.55], [5.13, 5.64, 2.22], [5.09, 10.09, 10.71], [3.9, 5.8, 12.86], [5.07, 3.79, 12.01], [12.74, 14.21, 9.34], [7.46, 7.54, 12.64], [9.41, 11.01, 4.45], [13.7, 2.2, 4.4], [0.35, 5.98, 5.83], [7.42, 3.19, 12.93], [7.23, 9.18, 1.49], [1.01, 13.49, 3.84], [7.42, 5.41, 3.58], [4.53, 3.09, 2.44], [11.35, 0.39, 13.65], [0.81, 3.17, 3.26], [1.15, 5.66, 3.49], [10.05, 5.59, 0.96], [12.46, 14.72, 1.05], [9.86, 13.47, 12.62], [9.68, 6.47, 11.81], [13.05, 3.2, 6.59], [12.37, 13.05, 5.0], [14.3, 12.8, 12.71], [11.34, 11.02, 10.55], [14.13, 14.78, 5.2], [7.21, 10.95, 3.31]], "Sb": [[1.92, 6.18, 11.08], [7.49, 12.33, 13.65], [13.73, 5.95, 14.12], [3.14, 1.04, 6.04], [3.33, 5.93, 8.51], [0.99, 8.92, 11.04], [2.56, 1.13, 3.17], [2.96, 13.25, 11.14], [9.9, 2.77, 4.84], [1.95, 4.01, 6.73], [3.06, 9.68, 4.28], [12.83, 8.22, 1.92], [6.66, 13.58, 2.78], [13.14, 10.8, 6.31], [3.27, 0.86, 9.65], [0.03, 11.77, 1.96], [3.6, 11.46, 9.0], [0.71, 14.61, 7.43], [9.33, 5.57, 5.51], [6.21, 12.4, 8.19], [2.84, 9.33, 1.43], [10.9, 2.86, 10.82], [3.75, 0.28, 14.53], [7.92, 8.53, 8.11], [7.54, 1.14, 5.1], [14.73, 4.29, 12.0], [0.74, 7.14, 1.23], [12.19, 2.37, 2.18]], "Te": [[4.76, 13.54, 5.63], [8.63, 3.51, 2.13], [1.08, 11.93, 6.18], [0.07, 2.7, 8.41], [8.75, 13.92, 0.93], [2.85, 4.92, 0.25], [0.1, 14.18, 0.22], [10.99, 2.02, 7.58], [8.93, 7.57, 2.63], [5.79, 9.52, 4.97], [3.57, 6.16, 4.39], [11.79, 11.7, 13.28], [6.93, 0.51, 11.43], [9.85, 13.36, 5.57], [14.58, 3.11, 0.81], [8.71, 9.41, 14.13], [14.31, 9.37, 3.99], [8.49, 4.34, 10.54], [5.99, 1.67, 0.68], [13.75, 8.57, 12.84], [12.53, 5.18, 10.44], [12.75, 5.79, 6.63], [4.61, 12.36, 1.22], [4.98, 3.77, 9.38], [1.28, 8.16, 7.07], [13.78, 11.73, 9.56], [2.98, 2.11, 12.29], [12.11, 5.73, 2.99], [3.91, 10.1, 13.02], [7.61, 1.55, 7.88], [7.45, 11.23, 10.66], [13.4, 0.39, 11.89], [7.09, 5.99, 7.14], [7.31, 5.51, 14.43], [10.86, 2.96, 13.75], [10.1, 13.55, 9.96], [10.7, 10.84, 2.15], [5.66, 7.7, 9.94], [10.25, 7.86, 9.58], [10.32, 9.26, 6.13], [14.12, 7.95, 8.98], [5.66, 3.23, 4.93]]}}, "density": {"method": "The volume that VASP's r²SCAN+rVV10 gave after the learned potential's quench.", "known_error": "It was about 4% under the measured density in 32 chalcogenide glasses and films.", "g_per_cm3": 5.67}, "thermal_conductivity": {"method": "Calculated by the harmonic theory of Allen and Feldman, in r²SCAN+rVV10 without spin, by our plane-wave PAW DFT code. That relaxed the cell's atoms again at its volume, to 0.003 eV/Å, and found its force constants by perturbation theory, at 300 eV and Γ. They were interpolated to 4×4×4 wavevectors. The long-ranged forces of the Born charges are left out in this cell, where the filled and empty levels at that k-point, which may be a defect's, lie within 0.5 eV, and the levels there are smeared by 0.05 eV. A mode's diffusivity sums its couplings to the others by the heat flux, and we gave that sum's delta function a Gaussian's standard deviation of 0.31 meV, which is four spacings of the lower half of the modes. The modes have Bose–Einstein statistics, and the structure is frozen at every temperature. Anharmonicity, the long free paths of sound waves, any electrons' heat and a film's interfaces are left out.", "known_error": "It usually reads low, and it failed its check on changes. For about 35 chalcogenide glasses and films at room temperature, it gave a median of about 0.75 of the measured value, and 0.6 to 1.15 for eight in ten. Most bulk selenides read about 0.7, as did Ge₂Sb₂Te₅, the best-measured film, while one laboratory's films and two Te-rich glasses mostly read high. It followed the changes among bulk Ge–Ga–Se glasses, but among like tellurides it did worse than assuming none. Other temperatures are unchecked, and many such glasses soften or crystallise below 600 K.", "cautions": ["Some of these results are doubtful; see the notes after them."], "at_300_k_w_per_m_k": 0.164, "along_x_y_and_z_at_300_k_w_per_m_k": [0.152, 0.17, 0.169], "by_temperature_w_per_m_k": {"100 K": 0.154, "150 K": 0.16, "200 K": 0.162, "250 K": 0.163, "300 K": 0.164, "400 K": 0.165, "500 K": 0.165, "600 K": 0.165}, "notes_on_the_results": {"cautions": ["In this cell, some interpolated modes away from Γ are imaginary, and are left out."]}}, "run_times": ["r²SCAN+rVV10 relaxation, perturbation theory and Allen–Feldman sums in our DFT code (103 atoms): 2,637 s on 16 vCPUs (AMD EPYC)."]}